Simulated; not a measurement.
{"formula": "MnTi2Te4", "space_group": "C2/m", "property": "Bader charges", "method": {"name": "r²SCAN, with Bader's analysis of the density", "program": "our DFT code", "known_error": "In our tests on over 100 crystals, our DFT code's and VASP's mean charges of an element differed by 0.01 e in the median, and by about 0.3 e at most, in perchlorates, where our DFT code's match a calculation with all the electrons."}, "notes": ["A Bader charge is not an oxidation state: in a salt it's usually smaller, and in an alloy it also counts how the atoms share the space.", "Our own script averages the atoms' charges, and gives any maximum of the density on a bond between two like atoms of a non-metal or metalloid to those atoms.", "Electrons between the atoms, as in an electride, count as an atom's unless the density has a maximum there.", "The values leave out spin–orbit coupling.", "The remaining notes are on the crystal's structure and ground state.", "r²SCAN can give a metal moments that are too large, or that the real one lacks, and can choose the wrong order."], "caution": "The crystal's structure or ground state is in some doubt; see the notes after the results.", "values": {"mean_charges_e": {"Mn": 0.96, "Ti": 1.42, "Te": -0.95}, "mean_basin_volumes_Å3": {"Mn": 13.6, "Ti": 11.7, "Te": 35.4}}, "structure": {"cell": {"a": 14.772, "b": 3.931, "c": 6.934, "beta": 117.54}, "sites": [["Mn", "2a", 0, 0, 0], ["Ti", "4i", 0.2508, 0, 0.2928], ["Te", "4i", 0.1139, 0, 0.4569], ["Te", "4i", 0.3627, 0, 0.0291]], "relaxed_in": "r²SCAN", "starting_structure": "a calculated one from the Alexandria database"}, "ground_state": {"method": "r²SCAN", "program": "our DFT code", "energy_above_hull_meV_per_atom": 0, "magnetic_order": "ferrimagnetic", "kind_of_order_is_decided_in_this_method": false}, "notes_on_the_results": {"notes": ["The remaining notes are on the crystal's structure and ground state.", "The magnetic order is undecided, since the lowest states are too close to rank with confidence."]}, "run_times": {"this_property": ["Our DFT code, r²SCAN single point with Bader charges (7 atoms, 640 k-points, spin-polarised): 45 s on 16 vCPUs (AMD EPYC)."]}}